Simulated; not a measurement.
{"formula": "BaInBi", "space_group": "Pnma", "property": "orbital make-up of the electronic states", "method": {"name": "r²SCAN+rVV10, with Löwdin's projections of the states", "program": "our DFT code", "known_error": "In our tests on 61 crystals, our DFT code and VASP agreed within 0.05 eV on a centre and 1 point on a share nine times in ten, but another choice of orbitals often changes a share by 10 to 60% of itself, and typically moves a centre by 0.1 eV, or by 0.3 for an early metal's d and 0.7 for a metal's p."}, "notes": ["Our DFT code projects the states on free atoms' orbitals, made orthogonal by Löwdin's method, and our own script averages over energy, so counts and shares are approximate.", "A shell's centre is the mean energy of the middle 80% of its filled states, over all its element's atoms, and its marks are the means around their 10% and 90% points. Its count includes its share of the bonds, so a formally empty shell has one too.", "Energies are from the valence-band top, and states are counted down to −17 eV. A shell may have gaps between its marks, so its centre is a mean and needn't be a level. Weight in a distant band can pull a mark far out, and the centre too.", "The shares of the highest filled and the lowest empty state are means over any states that are degenerate with them. Those within 0.3 eV can differ, since a flatter band nearby can outweigh that state.", "The rest of the states lies in shells that aren't named, such as most elements' outer s, or in no orbital, as between the atoms. Most metals' empty p shells aren't projected on, so their neighbours' counts and shares take in part of that weight.", "The empty d shell of Ba is projected on for the shares, and not for the counts.", "The d shell of Ba is wide enough to take in part of the neighbours' states, so its weight in the filled states can be too high.", "These states are calculated without spin–orbit coupling, which would split Ba 5p, Bi 6p and In 5p, and could mix or swap the make-up of the band edges.", "The remaining notes are on the crystal's structure and ground state.", "Without spin–orbit coupling, the gap in r²SCAN+rVV10 of a compound of Pb, Bi or Po can be far wider than the real one, as it is in PbTe and Bi₂Te₃.", "With spin–orbit coupling a gap in r²SCAN+rVV10 is usually too narrow, so it needn't be nearer the real one than the gap without."], "values": {"filled_shells": {"Ba 5p": {"electrons_per_atom": 6.0, "centre_eV": -14.23, "lower_mark_eV": -14.4, "upper_mark_eV": -14.0}, "In 5s": {"electrons_per_atom": 1.6, "centre_eV": -4.66, "lower_mark_eV": -7.2, "upper_mark_eV": -0.8}, "In 5p": {"electrons_per_atom": 1.9, "centre_eV": null, "lower_mark_eV": null, "upper_mark_eV": -0.8}, "Bi 6s": {"electrons_per_atom": 1.7, "centre_eV": -10.79, "lower_mark_eV": -11.4, "upper_mark_eV": -8.1}, "Bi 6p": {"electrons_per_atom": 4.0, "centre_eV": -2.15, "lower_mark_eV": -5.0, "upper_mark_eV": -0.7}}, "shares_within_0.3_eV_of_the_valence_band_top_percent": {"Bi 6p": 42, "Ba 5d": 25, "In 5p": 15, "In 5s": 14, "the rest": 4}, "shares_within_0.3_eV_of_the_conduction_band_bottom_percent": {"Ba 5d": 54, "In 5p": 15, "Bi 6p": 12, "Bi 6s": 5, "In 5s": 3, "the rest": 10}, "shares_of_the_highest_filled_state_percent": {"Bi 6p": 55, "Ba 5d": 15, "In 5s": 13, "In 5p": 12, "the rest": 4}, "shares_of_the_lowest_empty_state_percent": {"Ba 5d": 71, "In 5p": 13, "Bi 6p": 12, "In 5s": 2, "Bi 6s": 1, "the rest": 3}}, "structure": {"cell": {"a": 15.965, "b": 4.614, "c": 6.114}, "sites": [["Ba", "4c", 0.1462, 0.25, 0.1407], ["In", "4c", 0.0108, 0.25, 0.7186], ["Bi", "4c", 0.3658, 0.25, 0.1234]], "relaxed_in": "r²SCAN+rVV10", "starting_structure": "a calculated one from the Alexandria database"}, "ground_state": {"method": "r²SCAN+rVV10", "program": "our DFT code", "energy_above_hull_meV_per_atom": 115, "magnetic_order": "none"}, "notes_on_the_results": {"notes": ["Part of In 5p lies far down, among the s bands, which pull its lower mark down to −11.2 eV, and can pull its centre too, which comes out at −3.03 eV, so neither is given as a value.", "The highest energy at which Ba 5p holds most of the states is −14.05 eV, and the next band begins 2.55 eV above that.", "The remaining notes are on the crystal's structure and ground state.", "Another structure of this formula, one from Alexandria in space group P3m1, lies 67 meV per atom below the crystal."]}, "run_times": {"this_property": ["Our DFT code, r²SCAN+rVV10 single point with density of states, 2 runs (12 atoms, 105 k-points, 432-point k-mesh for the density of states): 42 to 66 s each on 16 vCPUs (Intel Xeon).", "Of these, the runs added for the analysis of the shells (methods run: r²SCAN+rVV10) used 11 vCPU-minutes.", "Of these, the runs added for the analysis of the band edges (methods run: r²SCAN+rVV10) used 18 vCPU-minutes.", "A calculation may also rest on runs that weren't added for it."]}}